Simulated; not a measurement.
{"material": "Pmmn Cu₃Sn(100) on Pm-3m TbMg(111)", "family": "joints between two conductors", "design": {"substrate": "TbMg", "film": "Cu3Sn", "fit": 1}, "method": "One abrupt interface between two stoichiometric slabs in vacuum, at 0 K, with the film strained to the substrate. Indices are on the axes of each space group's standard setting. Each crystal was relaxed beforehand in r²SCAN+rVV10 in VASP. The learned potential PET-MAD ranked its faces and endings, and with D3 chose the arrangement, and but for magnetic metals and some other magnets set the film's thinning and inner displacements and each slab's far face, which DFT holds as they are. r²SCAN+rVV10 in our DFT code (PAW, 480 eV, dipole correction) relaxed up to 6 Å on each side of the interface, and the same atoms of each slab alone, for up to three pairs of endings. The values are those of the pair with the highest work of separation less the cost of its two cuts, which is the potential's less what the bare slabs gain in DFT.", "check_against_measurements": {"summary": "The works were compared with published values for 30 pairs. The 6 pairs of solid elements, whose values rest on estimated surface energies, were 0.27 J/m² off (root mean square), but the 24 of a metal on a carbide, nitride or boride, mostly measured as liquid drops and then raised by 28% (the median by which the solid metals' calculated surface energies exceed their liquids' measured surface tensions), were 1.3 J/m² too high on average, and their differences hardly beat predicting none (1.15 against 1.26 J/m²). The work functions of 41 faces, nearly all of elements, were 0.31 eV off, and 0.11 eV too low on average. Works between other compounds, and the distance, are unchecked. About a fifth of the library was added after this comparison: most of its magnets, ordered alloys and semimetals, every crystal of over 24 atoms, and those with Pr, Nd or a noble gas.", "properties": {"work of separation": {"bar": "missed, with an error in a change of 1.18 J/m², against a bar of 0.45 and 1.44 for predicting no change", "least_change_taken_as_resolved": "1.45 J/m²"}, "contact potential": {"bar": "missed, with an error in a change of 0.41 eV, against a bar of 0.30 and 0.82 for predicting no change", "least_change_taken_as_resolved": "0.45 eV"}}}, "known_limit": "Where our DFT code holds a lanthanide's 4f shell in the core, it uses pslibrary's PAW files with an added f projector. That projector was set by agreement with VASP, so a repeat in VASP isn't wholly independent.", "warnings": ["The 4f electrons of Tb are held in the core, as for a trivalent atom, by pslibrary's PAW files with an added f projector that was set by agreement with VASP.", "Nothing tests how far the two crystals would react in time, or whether this interface could be grown. Other faces, endings or oxygen contents can give very different values."], "substrate": {"formula": "TbMg", "space_group": "Pm-3m", "lattice_lengths_A": [3.788, 3.788, 3.788], "face": "(111)", "cells_in_the_ending": 1, "outer_planes_before_relaxing": "Tb, Mg at 1.1 Å, Tb at 2.2 Å", "on_the_relaxed_bare_face": "each element's outermost atom lies at a depth of 0.0 Å for Tb and 1.0 Å for Mg", "bare_work_function_eV": 2.76}, "film": {"formula": "Cu3Sn", "space_group": "Pmmn", "lattice_lengths_A": [4.282, 5.459, 4.757], "face": "(100)", "cells_in_the_ending": 1, "outer_planes_before_relaxing": "Cu₃Sn, Cu₃Sn at 2.1 Å", "on_the_relaxed_bare_face": "each element's outermost atom lies at a depth of 0.0 Å for Sn and 0.3 Å for Cu", "note": "The lattice lengths are the unstrained crystal's, and the bare levels the strained film's.", "bare_work_function_eV": 4.72}, "fit": "2 cells of Cu₃Sn(100) on 2 of TbMg(111), with [010] along [10-1], in 49.7 Å² and 72 atoms; the film is strained by −1.9% and −2.5% in the plane and +2.5% along its normal", "values": {"work_of_separation_J_per_m2": 2.27, "shortest_distance_across_A": 2.66, "contact_potential_eV": 1.96}, "standard_errors": {"work_of_separation_J_per_m2": 0.03, "contact_potential_eV": 0.39, "shortest_distance_across_A": 0.03}, "definitions": {"work_of_separation_J_per_m2": "The energy to part the interface into two relaxed slabs, with the film still strained.", "shortest_distance_across_A": "The shortest distance between an atom of the substrate and one of the film.", "contact_potential_eV": "The film's work function less the substrate's, on the bare faces that join.", "standard_errors": "Rough allowances for tied endings, a field in a slab, charge in r²SCAN's bands or a semimetal's gap on the k-mesh. They aren't statistical, and leave out the method's own error."}, "search": ["the learned potential PET-MAD, with D3's dispersion, relaxed 32 placings of 2 pairs of endings, and has a work of separation of 2.40 J/m² for this one", "TbMg ends, before relaxing and in one cell of its face, in Tb, Mg at 1.1 Å, Tb at 2.2 Å", "Cu₃Sn ends, before relaxing and in one cell of its face, in Cu₃Sn, Cu₃Sn at 2.1 Å", "the potential has no spin, and was given Y in place of Tb"], "other_endings": ["in the same DFT with TbMg ending in Mg, Tb at 1.1 Å, Mg at 2.2 Å, which ranks 0.06 J/m² behind: contact potential +1.18 eV and work of separation 2.22 J/m², with a bare work function of 3.54 eV for TbMg and Cu–Mg nearest across (its joined cell's furthest atom, of Cu, moved 1.28 Å; less sure, for a rearranged joined cell and the start of a reaction or of mixing)", "another pair of endings ties with the first, in this ranking or in the potential's alone, so its values could have come first"], "bonding": "shortest distance across 2.66 Å (Cu–Tb, the film's atom first); contacts within 1.17 times their covalent radii and 0.7 Å of both atoms' shortest: Cu–Tb 12.1 per nm² at 2.66–2.94 Å, Cu–Mg 8.0 per nm² at 2.86–3.06 Å, Sn–Mg 4.0 per nm² at 2.93–2.94 Å, Sn–Tb 10.1 per nm² at 3.07–3.59 Å", "structure": {"cell_A": [[5.358, 0.0, 0.0], [0.0, 9.28, 0.0], [0.0, 0.0, 38.4]], "symbols": "Mg Tb Mg Tb Mg Tb Mg Tb Mg Tb Mg Tb Mg Tb Mg Tb Mg Tb Mg Tb Mg Tb Mg Tb Cu Cu Cu Sn Cu Cu Cu Sn Cu Cu Cu Sn Cu Cu Cu Sn Cu Cu Cu Sn Cu Cu Cu Sn Cu Cu Cu Sn Cu Cu Cu Sn Cu Cu Cu Sn Cu Cu Cu Sn Cu Cu Cu Sn Cu Cu Cu Sn", "substrate_atoms": 24, "positions_from_the_learned_potential_A": [[0.0, 3.09, 6.81], [2.68, 1.54, 7.85], [0.0, 9.27, 8.62], [5.36, 3.09, 9.85], [2.68, 1.55, 11.03], [0.0, -0.0, 12.04], [0.0, 3.09, 13.14], [2.67, 1.55, 14.32], [5.35, 0.0, 15.22], [5.34, 3.09, 16.49], [2.68, 1.53, 17.54], [0.08, 0.01, 18.32], [2.68, 7.73, 6.81], [5.36, 6.18, 7.85], [2.68, 4.63, 8.62], [2.68, 7.73, 9.85], [0.0, 6.19, 11.03], [2.68, 4.64, 12.04], [2.68, 7.73, 13.14], [0.0, 6.19, 14.32], [2.69, 4.64, 15.21], [2.68, 7.73, 16.5], [5.35, 6.18, 17.54], [2.58, 4.63, 18.3], [4.0, 0.9, 31.25], [5.35, 7.97, 31.25], [2.65, 7.97, 31.26], [1.32, 1.0, 31.59], [1.32, 7.23, 29.14], [0.04, 0.21, 29.15], [2.61, 0.21, 29.15], [4.0, 7.18, 29.13], [4.0, 0.87, 26.98], [5.34, 7.99, 26.96], [2.66, 7.99, 26.96], [1.32, 1.01, 26.94], [1.36, 7.23, 24.77], [0.01, 0.19, 24.77], [2.59, 0.18, 24.73], [3.99, 7.2, 24.82], [3.96, 1.0, 22.77], [0.11, 7.85, 22.74], [2.82, 7.96, 22.37], [1.31, 0.93, 22.39], [1.13, 7.16, 20.12], [4.82, 9.15, 20.89], [2.47, 0.09, 20.01], [3.78, 6.99, 19.91], [4.0, 5.54, 31.25], [5.35, 3.33, 31.25], [2.65, 3.33, 31.26], [1.32, 5.64, 31.59], [1.32, 2.59, 29.14], [0.04, 4.85, 29.15], [2.61, 4.85, 29.15], [4.0, 2.54, 29.13], [4.0, 5.51, 26.98], [5.34, 3.35, 26.96], [2.66, 3.35, 26.96], [1.32, 5.65, 26.94], [1.28, 2.59, 24.75], [0.04, 4.82, 24.74], [2.63, 4.83, 24.76], [4.0, 2.56, 24.83], [4.04, 5.63, 22.76], [5.19, 3.33, 22.4], [2.55, 3.2, 22.72], [1.33, 5.57, 22.41], [1.5, 2.52, 20.08], [0.18, 4.73, 20.02], [3.14, 4.54, 20.87], [4.2, 2.35, 19.96]], "relaxed_positions_A": [[0.0, 3.09, 6.81], [2.68, 1.54, 7.85], [0.0, 9.27, 8.62], [5.36, 3.09, 9.85], [2.68, 1.55, 11.03], [0.0, 0.0, 12.04], [0.0, 3.09, 13.14], [2.67, 1.54, 14.33], [5.35, -0.01, 15.2], [5.33, 3.08, 16.46], [2.7, 1.53, 17.54], [0.1, 0.01, 18.31], [2.68, 7.73, 6.81], [5.36, 6.18, 7.85], [2.68, 4.63, 8.62], [2.68, 7.73, 9.85], [0.0, 6.19, 11.03], [2.68, 4.64, 12.04], [2.68, 7.73, 13.14], [0.01, 6.18, 14.33], [2.68, 4.64, 15.19], [2.7, 7.71, 16.46], [5.32, 6.17, 17.54], [2.56, 4.63, 18.3], [4.0, 0.89, 31.31], [5.36, 7.96, 31.31], [2.65, 7.96, 31.31], [1.32, 0.99, 31.65], [1.32, 7.22, 29.2], [0.04, 0.2, 29.21], [2.61, 0.2, 29.21], [4.0, 7.17, 29.19], [4.0, 0.86, 27.04], [5.34, 7.97, 27.02], [2.66, 7.97, 27.02], [1.32, 1.0, 27.0], [1.35, 7.24, 24.81], [0.01, 0.2, 24.78], [2.59, 0.17, 24.76], [4.0, 7.18, 24.85], [3.94, 0.99, 22.78], [0.11, 7.86, 22.75], [2.81, 7.97, 22.4], [1.3, 0.94, 22.39], [1.08, 7.24, 20.18], [4.79, 9.14, 20.89], [2.45, 0.14, 20.03], [3.72, 7.02, 19.83], [4.0, 5.53, 31.31], [5.36, 3.32, 31.31], [2.65, 3.32, 31.31], [1.32, 5.63, 31.65], [1.32, 2.58, 29.2], [0.04, 4.84, 29.21], [2.61, 4.84, 29.21], [4.0, 2.53, 29.19], [4.0, 5.5, 27.04], [5.34, 3.33, 27.02], [2.66, 3.33, 27.02], [1.32, 5.64, 27.0], [1.29, 2.59, 24.8], [0.06, 4.81, 24.77], [2.63, 4.83, 24.79], [4.0, 2.54, 24.85], [4.06, 5.62, 22.79], [5.2, 3.33, 22.41], [2.54, 3.22, 22.74], [1.35, 5.58, 22.4], [1.56, 2.59, 20.16], [0.2, 4.77, 20.02], [3.2, 4.54, 20.88], [4.27, 2.38, 19.88]], "largest_force_eV_per_A": 0.031}, "run_times": ["structure search with the learned potential PET-MAD and D3 (72 atoms): 150 s on 16 vCPUs (AMD EPYC).", "r²SCAN+rVV10 relaxation of a slab in our DFT code, 5 runs (24 to 72 atoms): 46 to 189 s each on 16 vCPUs (AMD EPYC, Intel Xeon).", "r²SCAN+rVV10 single point of a slab in our DFT code, 5 runs (24 to 72 atoms): 23 to 164 s each on 16 vCPUs (AMD EPYC, Intel Xeon)."]}